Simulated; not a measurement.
{"formula": "CuAu", "space_group": "Pmma", "property": "relaxed structure and formation energy", "method": {"name": "r²SCAN", "program": "our DFT code", "known_error": "On alloys and other crystals with few anions or none in our tests, it missed measured formation enthalpies by 0.05 eV per atom and volumes by 1.5% on average. Its competing phases and elements may have used any of our builds. Put on one zero, their energies agreed within 0.13 meV per atom in nine of ten, but about one magnetic run in fifty ended in another state."}, "notes": ["DFT took every step of the relaxation. No distortion of lower symmetry was looked for, except any that an order of spins or orbitals brings, so the crystal may be unstable against one.", "The values with spin–orbit coupling rest on a further run, with no atom moved. All the others leave it out. In our tests on six compounds, our DFT code and VASP differed by 0.01 eV per atom on average in the coupling's effect on the formation energy.", "The hull is built from a list of measured and predicted phases of these elements, in the same method. Most of those were relaxed by a learned potential and then loosely by DFT, which in a few left the potential's cell as it was.", "In our tests the cohesive energies of 22 transition metals missed by 0.4 eV per atom on average, and a compound carries its elements' errors in proportion.", "The states at the Fermi level are averaged over about 0.1 eV.", "The formation energy is relative to fcc Cu and fcc Au."], "caution": "Some of these results are doubtful; see the notes after them.", "structure": {"cell": {"a": 4.515, "b": 2.815, "c": 4.577}, "sites": [["Cu", "2e", 0.25, 0, 0.2021], ["Au", "2f", 0.25, 0.5, 0.7094]], "relaxed_in": "r²SCAN", "before_relaxation": {"source": "a calculated one from the Alexandria database", "space_group": "Pmma", "cell": {"a": 4.569, "b": 2.815, "c": 4.707}, "sites": [["Cu", "2e", 0.25, 0, 0.1883], ["Au", "2f", 0.25, 0.5, 0.6983]]}}, "values": {"formation_energy_eV_per_atom": -0.052, "energy_above_hull_meV_per_atom": 0, "cohesive_energy_eV_per_atom": 3.71, "band_gap_eV": 0.0, "states_at_fermi_level_per_eV_per_atom": 0.3, "unenhanced_sommerfeld_coefficient_mJ_per_K2_per_mol_of_atoms": 0.7, "density_g_per_cm3": 14.87, "volume_Å3_per_atom": 14.54, "magnetic_order": "none", "formation_energy_with_spin_orbit_eV_per_atom": -0.065, "band_gap_with_spin_orbit_eV": 0.0, "states_at_fermi_level_with_spin_orbit_per_eV_per_atom": 0.29, "dimensions_of_bonding": 3, "is_polar": false, "nearest_neighbours_Å": {"Cu–Au": 2.66}, "neighbours": {"Cu": "8 Au (2 at 2.66, 4 at 2.69 and 2 at 2.72 Å) and 4 Cu (2 at 2.81 and 2 at 2.92 Å) [anticuboctahedron]", "Au": "8 Cu (2 at 2.66, 4 at 2.69 and 2 at 2.72 Å) and 4 Au (2 at 2.81 and 2 at 2.96 Å) [anticuboctahedron]"}, "lowest_mixture_of_other_formulas": [{"formula": "Cu4Au3", "space_group": "Immm", "share_of_atoms": 0.583, "formation_energy_eV_per_atom": -0.046, "structure_is_from": "Alexandria"}, {"formula": "Cu2Au3", "space_group": "I4/mmm", "share_of_atoms": 0.417, "formation_energy_eV_per_atom": -0.05, "structure_is_from": "Alexandria"}], "energy_above_that_mixture_meV_per_atom": -5}, "measured": ["Measured on AuCu (tetra-auricupride, P4/mmm): density 15.03 g/cm³.", "Measured on AuCu (phase not stated): formation enthalpy -4.46 kcal/mol (298.15 K).", "Measured on AuCu (AuCu I, P4/mmm): formation enthalpy -17.9 kJ/mol (298 K).", "Measured on AuCu (AuCu I, P4/mmm): formation enthalpy -0.0929 eV/atom (298 K).", "Measured on CuAu (P4/mmm): volume 14.39 Å³/atom (diffraction)."], "notes_on_the_results": {"notes": ["Started from a learned potential's guess instead, DFT relaxes the crystal into another form, which isn't clearly lower.", "Another structure of this formula, a measured one (COD 9004223) in space group P4/mmm, lies 3 meV per atom below the crystal, which counts as a tie, and has nearly the same volume.", "No lower state came from starting with parallel spins."]}, "run_times": {"relaxation_and_ground_state": ["The learned potential PET-MAD, first guess at the structure, which DFT may not use (4 atoms): 14 s on 4 vCPUs (AMD EPYC).", "Our DFT code, r²SCAN single point, 8 runs (4 atoms): from 5 s (144 k-points, spin-polarised) to 14 s (540 k-points, spin-polarised, light settings) on 4 vCPUs, summing to 80 s.", "Our DFT code, r²SCAN relaxation, 4 runs (4 atoms): from 11 s (224 k-points, 6 steps) to 27 s (616 k-points, 13 steps) on 4 vCPUs, summing to 77 s.", "Our DFT code, r²SCAN relaxation, 2 runs (4 atoms): 21 s (3,630 k-points, 8 steps) and 74 s (3,520 k-points, 10 steps) on 16 vCPUs.", "Our DFT code, r²SCAN single point with band energies (4 atoms, 720 k-points, bands at 569 k-points): 19 s on 4 vCPUs (Intel Xeon).", "Our DFT code, r²SCAN single point with density of states (4 atoms, 2,662 k-points): 29 s on 4 vCPUs (Intel Xeon).", "Our DFT code, r²SCAN+SOC single point with density of states (4 atoms, 2,662 k-points): 39 s on 16 vCPUs (Intel Xeon).", "Together these used 50 vCPU-minutes."]}}